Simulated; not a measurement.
{"formula": "Ca3La2Rh2", "space_group": "C2/m", "property": "orbital make-up of the electronic states", "method": {"name": "r²SCAN, with Löwdin's projections of the states", "program": "our DFT code", "known_error": "In our tests on 61 crystals, our DFT code and VASP agreed within 0.05 eV on a centre and 1 point on a share nine times in ten, but another choice of orbitals often changes a share by 10 to 60% of itself, and typically moves a centre by 0.1 eV, or by 0.3 for an early metal's d and 0.7 for a metal's p."}, "notes": ["Our DFT code projects the states on free atoms' orbitals, made orthogonal by Löwdin's method, and our own script averages over energy, so counts and shares are approximate.", "A shell's centre is the mean energy of the middle 80% of its filled states, over all its element's atoms, and its marks are the means around their 10% and 90% points. Its count includes its share of the bonds, so a formally empty shell has one too.", "Energies are from the Fermi level, and states are counted down to −12 eV, or −17 for La 5d. A shell may have gaps between its marks, so its centre is a mean and needn't be a level. Weight in a distant band can pull a mark far out, and the centre too.", "Densities of states are of both spins, and are converged to about 5%, except beside narrow peaks and in dips. Those at the Fermi level are averaged over about 0.1 eV, so beside a steep edge they take in its tail.", "The rest of the states lies in shells that aren't named, such as most elements' outer s, or in no orbital, as between the atoms. Most metals' empty p shells aren't projected on, so their neighbours' counts and shares take in part of that weight.", "The empty d shell of Ca is projected on for the shares, and not for the counts.", "The d shells of Ca and La are wide enough to take in part of the neighbours' states, so their weight in the filled states and at the Fermi level can be too high.", "The f shell of La is empty in the free atom, so its count is mixed in from other states, and its weight in the filled states and at the Fermi level depends much on the projection."], "values": {"filled_shells": {"La 5d": {"electrons_per_atom": 2.4, "centre_eV": -1.89, "lower_mark_eV": -3.2, "upper_mark_eV": -0.4}, "La 4f": {"electrons_per_atom": 0.2, "centre_eV": -2.22, "lower_mark_eV": -3.0, "upper_mark_eV": -0.7}, "Rh 4d": {"electrons_per_atom": 8.6, "centre_eV": -2.46, "lower_mark_eV": -3.1, "upper_mark_eV": -1.9}}, "states_at_the_fermi_level_per_eV_per_atom": 0.46, "mean_states_per_eV_per_atom_in_ranges_from_the_fermi_level": {"−1.5 to 0 eV": 0.53, "−0.3 to 0 eV": 0.52, "0 to 0.3 eV": 0.76, "0 to 1.5 eV": 1.12}, "shares_at_the_fermi_level_percent": {"La 5d": 37, "Ca 3d": 29, "Rh 4d": 8, "La 4f": 2, "the rest": 24}, "states_at_the_fermi_level_per_eV_per_atom_of_its_element": {"Ca 3d": 0.31, "La 5d": 0.6, "La 4f": 0.037, "Rh 4d": 0.13}}, "structure": {"cell": {"a": 13.05, "b": 3.978, "c": 8.82, "beta": 111.54}, "sites": [["Ca", "2a", 0, 0, 0], ["Ca", "4i", 0.1271, 0, 0.4204], ["La", "4i", 0.3249, 0, 0.1887], ["Rh", "4i", 0.3094, 0, 0.8021]], "relaxed_in": "r²SCAN", "starting_structure": "a calculated one from the Alexandria database"}, "ground_state": {"method": "r²SCAN", "program": "our DFT code", "energy_above_hull_meV_per_atom": 7, "magnetic_order": "none"}, "notes_on_the_results": {"notes": ["Within 1.5 eV of the Fermi level the density of states, per eV and atom and averaged over about 0.1 eV, is highest (1.50) at +1.45 eV. Within 1.5 eV of the Fermi level it is lowest (0.21) at −1.45 eV."]}, "run_times": {"this_property": ["Our DFT code, r²SCAN single point with density of states, 2 runs (7 atoms, 405 k-points, 2,312-point k-mesh for the density of states): 46 to 49 s each on 16 vCPUs (AMD EPYC).", "Of these, the runs added for the analysis of the shells (methods run: r²SCAN) used 12 vCPU-minutes.", "Of these, the runs added for the analysis of the Fermi level (methods run: r²SCAN) used 13 vCPU-minutes.", "A calculation may also rest on runs that weren't added for it."]}}